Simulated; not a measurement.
{"film": "amorphous Ga–Zn oxide (Ga:Zn = 5:1)", "defect": "an oxygen vacancy", "method": "Plane-wave PAW DFT in VASP 6.6.1, with the potentials In_d, Ga_d_GW, Zn, O and H, at 450 eV, in a periodic amorphous cell of about 72 metal atoms, made self-consistent at the one k-point (¼, ¼, ¼). Each run begins with a rough one in PBEsol, which in a charged cell gives a BRMIX warning, as it starts from neutral atoms. Every run is a single point at a structure that r²SCAN relaxed in our DFT code, in a cell that a learned potential had quenched. A defect's structure is a minimum from a search about one site. It needn't be the lowest there, nor its charge the stable one. The cell has one defect for about 100 O, and a uniform background cancels any charge. Its O are matched to the perfect film's by the least movement, which also names any vacant site, and a distance from the defect is from the nearest of that site and its H. The O K edge is the absorption of X-rays by one O's 1s electron, in the dipole approximation, as the mean of three polarisations. The cell is made self-consistent, without spin, with a whole 1s electron or half of one taken from that O and from the cell, in the meta-GGA r²SCAN or LAK. With that density held, the empty levels are found at four special k-points. A line's energy is its level, plus the cost in total energy of the whole hole in the same functional, plus one constant for each method, which puts crystalline ZnO's highest peak at 537.6 eV, the median of seven published spectra, which span 1.1 eV. Lines are Gaussians, 1 eV wide at half height, and there are no vibrations or excitations of a second electron. Everything is for 528 to 548 eV. The edge is where the cross-section first reaches 0.25 Mb, the mean energy is weighted by it, and a peak is a maximum that stands out by 3% of the highest. An initial-state shift is the depth of r²SCAN's 1s level with no hole, less the mean in the perfect cell. For that, the levels of the half of the atoms that lie furthest from the defect are aligned with the perfect cell's. The O is the hydroxyl's, or at a vacancy the one within 4 Å whose level the vacancy changes most, up or down. It's compared with the O at the same site of the perfect film. A film's spectrum would be the mean over all its O. The initial-state shifts aren't corrected for the charged defect's periodic images or background. In, Ga and Zn count as bonded to O within 2.65, 2.35 and 2.5 Å, and to H within 2.45, 2.2 and 2.25, and H to O within 1.3.", "film's_making": "The film is modelled by 8 cubic, periodic and stoichiometric cells of 174 atoms, with no surface and no hydrogen of their own. A learned potential cooled each from a melt, at 10 K/ps from 1,900 to 700 K, at no pressure. r²SCAN relaxed the cells to zero pressure, though a cube keeps a shear stress of about 1 GPa, and aged them: it put a vacancy (neutral, and +2) or a proton at each O, or a hydride beside each metal atom, relaxed, undid that and relaxed again, and kept any form that was over 0.04 eV lower with no O–O or metal–metal bond. A wider search can still find lower ones. A sputtered or ALD film isn't made so, and its structure may differ.", "known_errors": "At three sites in r²SCAN with a whole hole, a 3×3×3 mesh in place of the four k-points changed the cross-section by 1% on average, and moved the edge and peaks by at most 0.1 eV, though a faint peak can come or go. No larger cell was tried, and no second code has repeated a spectrum.", "lab_check": "Six measured peaks of crystalline β-Ga₂O₃, In₂O₃ and Mg(OH)₂ were compared with our nearest ones. On the scale that we had fixed beforehand, from the highest peaks of ZnO and MgO, r²SCAN's with a whole hole were 1.0 eV off on average, or 30% of the peaks' spacing, which misses our bar of 15%. That matched different peaks of MgO, so after seeing the spectra we set the scale here on ZnO alone. On it the miss is 0.5 eV (15%) with a whole hole in either functional, which is no fresh test. Half a hole does as well on the oxides, but gives no separate first peak in the hydroxide. The heights weren't checked, and we found no measured spectrum of a film like these or of a defect.", "series": "O K edges: oxygen vacancies in amorphous Ga–Zn oxide (Ga:Zn = 5:1)", "cell": {"name": "cell 1, site 151", "atoms_with_no_defect": "Ga60 Zn12 O102", "side_Å": 12.77, "film's_density_g/cm³": 5.2}, "charge": "+2", "metals_about_the_vacant_site_in_the_perfect_film": "Ga4", "atoms_within_4_Å_of_the_defect_or_described_below,_by_their_numbers_in_this_cell,_xyz_in_Å": "the vacant site: 0.00 0.00 0.00; O 87: -1.04 1.26 0.87; Ga 25: -0.78 0.46 -1.68; O 111: -1.62 -1.06 -0.89; Ga 29: 2.11 0.13 -0.32; Ga 48: 0.10 0.65 2.10; O 145: 1.12 0.61 -1.81; O 157: -0.03 -1.21 1.97; Ga 16: -1.11 -1.99 0.66; O 150: 1.87 0.77 1.38; O 142: 2.54 -1.65 -0.17; O 105: -1.24 2.21 -1.87; O 168: -0.21 -3.46 -0.06; O 155: -0.98 -0.26 -3.42; Ga 41: -2.64 2.15 1.21; O 162: 1.07 -2.40 -2.50; O 91: 1.68 3.27 0.06; O 159: -3.41 1.54 -0.40; O 98: 3.65 0.94 -0.97; O 113: -2.64 -2.45 1.60; Zn 69: 1.94 2.89 1.96", "about_this_form": ["A wider search in r²SCAN has since found a lower form at this site and charge."], "O": "atom 145", "is": "the most changed O within 4 Å", "neighbours_(and_how_many_O_each_metal_has)": "Ga at 1.85 Å (4 O), Ga at 1.92 Å (4 O), Ga at 1.99 Å (4 O)", "from_the_defect_Å": 2.22, "in_the_perfect_film": "Ga at 1.85 Å (4 O), Ga at 1.93 Å (5 O), Ga at 1.98 Å (5 O)", "moved_from_there_Å": 0.33, "initial-state_shift_in_r²SCAN_eV": 1.04, "of_which_the_change_from_the_perfect_film_eV": 1.13, "absorption_in_the_perfect_film": {"cross-section_in_Mb_at_every_0.5_eV_from_528_eV": {"r²SCAN, whole hole": "0.00 0.00 0.00 0.00 0.00 0.00 0.00 0.03 0.08 0.21 0.45 0.71 0.90 1.04 1.10 0.94 0.76 0.79 0.89 0.98 0.88 0.76 0.67 0.54 0.50 0.52 0.54 0.51 0.46 0.43 0.43 0.47 0.49 0.45 0.39 0.34 0.35 0.42 0.48 0.47 0.45", "r²SCAN, half a hole": "0.00 0.00 0.00 0.00 0.00 0.00 0.01 0.04 0.11 0.22 0.37 0.53 0.70 0.88 1.06 0.99 0.87 0.85 1.02 1.15 1.02 0.97 0.89 0.75 0.70 0.71 0.68 0.62 0.56 0.55 0.58 0.62 0.59 0.52 0.43 0.39 0.44 0.52 0.54 0.54 0.55", "LAK, whole hole": "0.00 0.00 0.00 0.00 0.00 0.00 0.01 0.03 0.09 0.23 0.45 0.69 0.89 1.03 1.08 0.92 0.75 0.78 0.88 0.92 0.81 0.72 0.65 0.52 0.47 0.50 0.52 0.49 0.44 0.42 0.43 0.48 0.49 0.44 0.38 0.34 0.35 0.41 0.47 0.45 0.44"}, "peaks_in_eV_(and_Mb)": {"r²SCAN, whole hole": "534.9 (1.10), 537.5 (0.98), 540.9 (0.54), 543.9 (0.49)", "r²SCAN, half a hole": "535.1 (1.07), 537.4 (1.15), 543.5 (0.62)", "LAK, whole hole": "534.9 (1.08), 537.4 (0.93), 541.0 (0.52), 543.8 (0.49), 547.1 (0.47)"}, "edge_eV": {"r²SCAN, whole hole": 532.6, "r²SCAN, half a hole": 532.6, "LAK, whole hole": 532.56}, "mean_energy_eV": {"r²SCAN, whole hole": 539.07, "r²SCAN, half a hole": 539.48, "LAK, whole hole": 539.05}}, "absorption_with_the_defect": {"cross-section_in_Mb_at_every_0.5_eV_from_528_eV": {"r²SCAN, whole hole": "0.00 0.00 0.00 0.00 0.00 0.00 0.00 0.01 0.04 0.12 0.54 1.19 1.44 1.25 0.95 0.75 0.61 0.62 0.75 0.81 0.81 0.79 0.74 0.67 0.57 0.50 0.47 0.48 0.46 0.44 0.42 0.39 0.38 0.36 0.32 0.28 0.26 0.26 0.30 0.38 0.43", "r²SCAN, half a hole": "0.00 0.00 0.00 0.00 0.00 0.00 0.00 0.01 0.04 0.14 0.36 0.72 1.13 1.35 1.25 0.96 0.81 0.82 0.88 0.93 0.97 0.92 0.89 0.86 0.74 0.64 0.64 0.65 0.63 0.59 0.55 0.51 0.47 0.42 0.37 0.32 0.30 0.32 0.36 0.42 0.46", "LAK, whole hole": "0.00 0.00 0.00 0.00 0.00 0.00 0.00 0.01 0.04 0.15 0.63 1.23 1.38 1.17 0.91 0.71 0.59 0.61 0.74 0.80 0.79 0.74 0.69 0.64 0.56 0.48 0.46 0.47 0.45 0.42 0.40 0.38 0.38 0.36 0.33 0.28 0.25 0.26 0.30 0.37 0.41"}, "peaks_in_eV_(and_Mb)": {"r²SCAN, whole hole": "534.0 (1.44), 537.6 (0.81)", "r²SCAN, half a hole": "534.6 (1.36), 537.9 (0.97)", "LAK, whole hole": "533.9 (1.38), 537.5 (0.80)"}, "edge_eV": {"r²SCAN, whole hole": 532.73, "r²SCAN, half a hole": 532.78, "LAK, whole hole": 532.65}, "mean_energy_eV": {"r²SCAN, whole hole": 538.56, "r²SCAN, half a hole": 538.96, "LAK, whole hole": 538.53}}, "change_from_the_perfect_film_eV": {"edge": {"r²SCAN, whole hole": 0.12, "r²SCAN, half a hole": 0.18, "LAK, whole hole": 0.09}, "mean energy": {"r²SCAN, whole hole": -0.51, "r²SCAN, half a hole": -0.52, "LAK, whole hole": -0.52}}, "run_times": ["r²SCAN ground state, with core levels and field gradients, in VASP, 2 runs (173 to 174 atoms): 551 to 584 s each on 16 vCPUs (Intel Xeon).", "r²SCAN single point with a core hole, and its absorption at that density, in VASP, 2 runs (173 to 174 atoms): 1,553 to 1,942 s each on 16 vCPUs (AMD EPYC).", "r²SCAN single point with half a core hole, and its absorption at that density, in VASP, 2 runs (173 to 174 atoms): 1,668 to 2,865 s each on 16 vCPUs (Intel Xeon).", "LAK single point with a core hole, and its absorption at that density, in VASP, 2 runs (173 to 174 atoms): 2,133 to 2,386 s each on 16 vCPUs (AMD EPYC).", "LAK ground state, with core levels and field gradients, in VASP, 2 runs (173 to 174 atoms): 617 to 770 s each on 16 vCPUs (AMD EPYC, Intel Xeon)."]}